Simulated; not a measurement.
{"formula": "PtSb2", "space_group": "Pa-3", "property": "the elastic constants, and the bulk, shear and Young's moduli", "method": {"name": "small strains, starting from the crystal as relaxed in BEEF-vdW", "program": "VASP 6.6.1", "run_in": "BEEF-vdW", "as_run": ["VASP strained the relaxed crystal, in BEEF-vdW."], "in_general": "The cell is strained slightly along each independent direction, its atoms are relaxed, and the elastic constants are read from the stresses, in the ground state's own method and magnetic order. The moduli are Hill's means for a dense polycrystal at 0 K. They say how a perfect crystal gives at first, and nothing of when it yields or breaks. Our DFT code, VASP or ABINIT gives the forces and stresses, and our own scripts fit the constants to them. Outside our DFT code they also relax the atoms, and they correct VASP's stress for its cutoff."}, "notes": ["VASP strained the relaxed crystal, in BEEF-vdW."], "values": {"bulk_modulus_in_GPa": 91, "shear_modulus_in_GPa": 49, "Young's_modulus_in_GPa": 124}, "structure": {"cell": {"a": 6.613}, "sites": [["Pt", "4a", 0, 0, 0], ["Sb", "8c", 0.375, 0.375, 0.375]], "relaxed_in": "BEEF-vdW", "starting_structure": "a measured one from the Crystallography Open Database"}, "notes_on_the_results": {"notes": ["Elastic constants in GPa (atoms relaxed under strains of about 2%): C₁₁ = 186, C₁₂ = 43.5, C₄₄ = 37.7.", "A polycrystal, by Hill's mean: bulk modulus 91.0 GPa, shear modulus 48.8 GPa, Young's modulus 124 GPa, Poisson's ratio 0.27."]}, "run_times": {"this_calculation": ["The learned potential PET-OMat, finite-difference Hessian to precondition DFT's relaxation, 2 runs (12 atoms): 9 to 10 s each on 4 vCPUs (AMD EPYC).", "VASP, BEEF-vdW relaxation in a fixed cell for the elastic constants, 2 runs (12 atoms, 9×9×9 k-mesh, 3 steps): 33 to 44 min each on 16 vCPUs.", "Together these used 21 vCPU-hours."]}}